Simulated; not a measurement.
{"formula": "Rb2LiCl3", "space_group": "Cmcm", "property": "spin–orbit splittings at the band edges", "method": {"name": "r²SCAN with spin–orbit coupling", "program": "dft", "known_error": "In our tests on 11 semiconductors with no atom heavier than tellurium, r²SCAN's split-off energies were typically 5% under the measured ones (in Carrier and Wei, arXiv:cond-mat/0403409), while its gaps are usually too narrow, and its spin splittings have had only one test against measurement (Sakano et al., arXiv:1205.3005)."}, "notes": ["The bands, and so the gap, were made self-consistent with spin–orbit coupling, with no atom moved.", "The crystal has an inversion, which with time reversal keeps every level twofold, so no band's spins are split.", "The remaining notes are on the crystal's structure and ground state.", "The gap of a halide in r²SCAN+rVV10 is typically 25 to 35% too narrow, by our tests."], "structure": {"cell": {"a": 4.025, "b": 22.087, "c": 7.366}, "sites": [["Rb", "4c", 0, 0.0044, 0.25], ["Rb", "4c", 0, 0.8253, 0.25], ["Li", "4c", 0, 0.6512, 0.25], ["Cl", "4c", 0, 0.2092, 0.25], ["Cl", "8f", 0, 0.4132, 0.0039]], "relaxed_in": "r²SCAN+rVV10", "starting_structure": "a calculated one, made by putting other elements into a structure from the Materials Project or the Crystallography Open Database and relaxing it with the learned potential PET-OMat"}, "values": {"r²SCAN_gap_without_the_coupling_eV": 5.95, "r²SCAN_gap_with_the_coupling_eV": 5.93, "valence_top_at": "Γ", "conduction_bottom_at": "Γ", "valence_spin_splitting_meV": 0, "valence_spin_splitting_coefficient_α_eV_Å": 0, "conduction_spin_splitting_meV": 0, "conduction_spin_splitting_coefficient_α_eV_Å": 0}, "ground_state": {"method": "r²SCAN+rVV10", "program": "dft", "energy_above_hull_meV_per_atom": 2, "magnetic_order": "none"}, "notes_on_the_results": {"notes": ["Without the coupling, neither edge is a threefold level that lies clear of the other bands, so no split-off energy is given."]}, "run_times": {"this_property": ["r²SCAN single point, 2 runs (12 atoms): 11 s (135 k-points) and 16 s (36 k-points) on 4 vCPUs (Intel Xeon).", "r²SCAN single point with band energies (12 atoms, 36 k-points, bands at 62 k-points): 7 s on 16 vCPUs (Intel Xeon).", "r²SCAN single point with band energies (12 atoms, 36 k-points, bands at 16 k-points): 20 s on 4 vCPUs (Intel Xeon).", "r²SCAN+SOC single point with band energies (12 atoms, 36 k-points, with a search for the band edges over many further k-points): 10 s on 16 vCPUs (Intel Xeon).", "Together these used 7.7 vCPU-minutes."]}}